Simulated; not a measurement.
{"formula": "LaGaSe2", "space_group": "P2_1/m", "property": "orbital make-up of the electronic states", "method": {"name": "r²SCAN+rVV10, with Löwdin's projections of the states", "program": "our DFT code", "known_error": "In our tests on 61 crystals, our DFT code and VASP agreed within 0.05 eV on a centre and 1 point on a share nine times in ten, but another choice of orbitals often changes a share by 10 to 60% of itself, and typically moves a centre by 0.1 eV, or by 0.3 for an early metal's d and 0.7 for a metal's p."}, "notes": ["Our DFT code projects the states on free atoms' orbitals, made orthogonal by Löwdin's method, and our own script averages over energy, so counts and shares are approximate.", "A shell's centre is the mean energy of the middle 80% of its filled states, over all its element's atoms, and its marks are the means around their 10% and 90% points. Its count includes its share of the bonds, so a formally empty shell has one too.", "Energies are from the valence-band top, and states are counted down to −12 eV, or −17 for La 5d, Ga 4s, Ga 4p and Se 4p. A shell may have gaps between its marks, so its centre is a mean and needn't be a level. Weight in a distant band can pull a mark far out, and the centre too.", "The shares of the highest filled and the lowest empty state are means over any states that are degenerate with them. Those within 0.3 eV can differ, since a flatter band nearby can outweigh that state.", "The rest of the states lies in shells that aren't named, such as most elements' outer s, or in no orbital, as between the atoms. Most metals' empty p shells aren't projected on, so their neighbours' counts and shares take in part of that weight.", "The d shell of La is wide enough to take in part of the neighbours' states, so its weight in the filled states can be too high.", "The f shell of La is empty in the free atom, so its count is mixed in from other states, and its weight in the filled states depends much on the projection.", "r²SCAN puts the empty f levels of La too low, so their share of the lowest empty states can be too high.", "These states are calculated without spin–orbit coupling, which would split Se 4p."], "caution": "The crystal's structure or ground state is in some doubt; see the notes after the results.", "values": {"filled_shells": {"La 5d": {"electrons_per_atom": 1.9, "centre_eV": null, "lower_mark_eV": null, "upper_mark_eV": -1.3}, "La 4f": {"electrons_per_atom": 0.2, "centre_eV": -1.88, "lower_mark_eV": -3.5, "upper_mark_eV": -0.6}, "Ga 4s": {"electrons_per_atom": 1.4, "centre_eV": -4.98, "lower_mark_eV": -8.1, "upper_mark_eV": -0.8}, "Ga 4p": {"electrons_per_atom": 1.5, "centre_eV": null, "lower_mark_eV": null, "upper_mark_eV": -1.0}, "Se 4p": {"electrons_per_atom": 4.5, "centre_eV": -2.95, "lower_mark_eV": -5.3, "upper_mark_eV": -1.5}}, "shares_within_0.3_eV_of_the_valence_band_top_percent": {"Se 4p": 42, "Ga 4s": 22, "Ga 4p": 16, "La 5d": 11, "La 4f": 6, "the rest": 3}, "shares_within_0.3_eV_of_the_conduction_band_bottom_percent": {"La 5d": 73, "Ga 4s": 8, "La 4f": 5, "Se 4p": 4, "Ga 4p": 2, "the rest": 9}, "shares_of_the_highest_filled_state_percent": {"Se 4p": 41, "Ga 4p": 21, "Ga 4s": 19, "La 5d": 12, "La 4f": 5, "the rest": 2}, "shares_of_the_lowest_empty_state_percent": {"La 5d": 75, "Ga 4s": 9, "La 4f": 3, "Se 4p": 3, "Ga 4p": 2, "the rest": 9}}, "structure": {"cell": {"a": 4.208, "b": 4.232, "c": 11.067, "beta": 91.22}, "sites": [["La", "2e", 0.2394, 0.25, 0.3275], ["Ga", "2e", 0.6615, 0.25, 0.8846], ["Se", "2e", 0.2542, 0.25, 0.6067], ["Se", "2e", 0.7407, 0.25, 0.1114]], "relaxed_in": "r²SCAN+rVV10", "starting_structure": "a calculated one from the Alexandria database"}, "ground_state": {"method": "r²SCAN+rVV10", "program": "our DFT code", "energy_above_hull_meV_per_atom": 56, "magnetic_order": "none"}, "notes_on_the_results": {"notes": ["Part of La 5d lies far down, among the s bands, which pull its lower mark down to −10.3 eV, and can pull its centre too, which comes out at −3.44 eV, so neither is given as a value.", "Part of Ga 4p lies far down, among the s bands, which pull its lower mark down to −13.4 eV, and can pull its centre too, which comes out at −4.39 eV, so neither is given as a value.", "The remaining notes are on the crystal's structure and ground state.", "Another structure of this formula, one from Alexandria in space group Pm, lies 28 meV per atom below the crystal.", "In r²SCAN+rVV10, a gap as narrow as this crystal's is often half the real one, or less."]}, "run_times": {"this_property": ["Our DFT code, r²SCAN+rVV10 single point with density of states (8 atoms, 147 k-points, 845-point k-mesh for the density of states): 16 s on 16 vCPUs (AMD EPYC)."]}}